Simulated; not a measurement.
{"formula": "Pd5BiSe", "space_group": "P4/mmm", "property": "Bader charges", "method": {"name": "r²SCAN, with Bader's analysis of the density", "program": "our DFT code", "known_error": "In our tests on over 100 crystals, our DFT code's and VASP's mean charges of an element differed by 0.01 e in the median, and by about 0.3 e at most, in perchlorates, where our DFT code's match a calculation with all the electrons."}, "notes": ["Sites are numbered by element in the order of the structure's list, and are given only where an element's atoms differ by 0.05 e or more.", "A Bader charge is not an oxidation state: in a salt it's usually smaller, and in an alloy it also counts how the atoms share the space.", "Our own script averages the atoms' charges, and gives any maximum of the density on a bond between two like atoms of a non-metal or metalloid to those atoms.", "Electrons between the atoms, as in an electride, count as an atom's unless the density has a maximum there.", "The values leave out spin–orbit coupling."], "values": {"mean_charges_e": {"Pd": -0.1, "Bi": 0.65, "Se": -0.14}, "charges_of_unlike_sites_e": {"Pd1": -0.23, "Pd2": -0.07}, "mean_basin_volumes_Å3": {"Pd": 17.3, "Bi": 19.4, "Se": 16.3}}, "structure": {"cell": {"a": 4.168, "c": 7.034}, "sites": [["Pd", "1a", 0, 0, 0], ["Pd", "4i", 0, 0.5, 0.2883], ["Bi", "1c", 0.5, 0.5, 0], ["Se", "1b", 0, 0, 0.5]], "relaxed_in": "r²SCAN", "starting_structure": "a calculated one from the Alexandria database"}, "ground_state": {"method": "r²SCAN", "program": "our DFT code", "energy_above_hull_meV_per_atom": 47, "magnetic_order": "none"}, "run_times": {"this_property": ["Our DFT code, r²SCAN single point with Bader charges (7 atoms, 720 k-points): 23 s on 4 vCPUs (Intel Xeon)."]}}